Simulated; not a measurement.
{"material": "amorphous Y₂O₃", "defect": "Sn in place of Y", "method": "These results are calculated by density functional theory, in the hybrid HSE06 unless a key names another functional. The film is modelled by 6 periodic cells, with no surface, which were chosen from 12 for a low energy and a wide gap. First the learned potential PET-MAD-S 1.6 quenched them from the melt at about 600 K/ps, with springs to keep hot anions from pairing. r²SCAN then aged each by keeping whichever of over 100 local disturbances lowered it, and r²SCAN+rVV10 relaxed it to zero stress. Plain r²SCAN then relaxed its atoms once more. Each site is a random Y atom of a cell. The film only relaxes about the defect, and isn't melted or annealed with it, so an impurity that was there during growth may be bonded otherwise. Our plane-wave PAW DFT code relaxed each charge at fixed volume and spin, first in r²SCAN (500 eV) from distorted starts and from the neighbouring charges' structures, and then in HSE06 (450 eV) from the best of those, at the k-point (¼, ¼, ¼), with Γ too for the band edges. Spin–orbit coupling and zero-point motion are left out. Charged cells have Kumagai and Oba's correction, and vertical levels that of Gake et al., both in our own code, with the film's dielectric constants from perturbation theory in r²SCAN, at Γ in one to three of its cells.", "known_error": "In our tests, mostly on vacancies, H and main-group guests in oxides and nitrides, a site's thermodynamic level in HSE06 moved by 0.05 eV in VASP at the same structures (root mean square), by 0.2 in a cell four times as large, and by 0.2 with 60% more starts, which moved a mean of six sites by 0.1. Most hardly moved, and a few by 1 eV or more. Those starts moved HSE06's vertical levels by 0.4 eV, and formation energies in both HSE06 and r²SCAN by 0.2, apart from two sites in Si₃N₄. Where we compared them, HSE06's gaps of such cells lay from about 1.5 eV under measured ones (SiO₂ and AlN) to about 1 over (Nb₂O₅), so whether a level near an edge is in a real film's gap isn't settled.", "check_against_measurements": "In HSE06, eleven vertical levels in amorphous oxides were 0.9 eV from measured absorption, photoemission and detrapping energies (root mean square), which misses our bar of 0.6, though an absorption also has the attraction that these leave out. The error in a change was 1.2 eV, against 2.1 for predicting none. HSE06's thermodynamic levels in two silicate glasses failed against redox potentials in melts: under 80% of pairs were in order, and changes were worse than predicting none. A melt compensates each charge and these cells don't, and the errors follow the defect's charge, by about 1 eV for each unit.", "definitions": "A level is the Fermi level at which two relaxed charges are equal in energy, whatever barrier lies between them. A vertical level keeps the atoms of its first charge, and has no attraction between electron and hole. Each method's edges are its own highest filled and lowest empty levels of the same cell with nothing added. They can be tail states, and they and the film's own traps can lie on the miscoordinated atoms that a fast quench leaves. U is the level at which a charge gains an electron less that at which it loses one. It is given only at sites where every carrier is on or beside the defect, and the spin on the Sn changes in both steps with no bond between anions made or broken, so its mean needn't be the difference of the mean levels. A carrier counts as spread if under about half of it lies in a sphere of 15 atoms' volume. So small a cell can't hold a shallow, hydrogen-like state. A state with no unpaired electron is spin-restricted. Each method has its own state of each charge, which is the lowest that it found, except that one with a spread carrier has to be 0.7 eV lower to count, and one with a carrier trapped elsewhere 0.5 eV. Charges that weren't tried can be lower, as the film itself can trap further carriers. A bond is any contact within 0.45 Å of the covalent radii's sum that no third atom bridges at over 80°. Formation energies have the Fermi level at the method's own valence edge, and exchange atoms with grey Sn and hcp Y. They leave out what the glass itself gained, where undoing the defect shows a gain. If the Sn held all the change, its formal valence would be the charge plus 3. An atom's spin or share is that in its Voronoi cell.", "charges_tried": ["+1", "0", "−1"], "site": "2 of 6", "place_angstrom": [11.67, 0.2, 2.39], "bonds_of_the_Y_that_was_there_in_r2scan": "O at 2.11, O at 2.22, O at 2.26, O at 2.33, O at 2.50, O at 2.94 Å", "the_host_cells_atoms_by_number_of_bonds_in_r2scan": {"O": {"3": 4, "4": 47, "5": 11, "6": 1}, "Y": {"5": 3, "6": 27, "7": 12}}, "structure_before_relaxing_made_from_the_r2scan_host": {"lattice_angstrom": [[11.455, 0.092, 0.089], [0.092, 11.572, -0.126], [0.09, -0.124, 11.455]], "positions_angstrom": {"O1": [4.15, 7.59, 1.45], "O2": [3.32, 0.15, 6.39], "O3": [8.5, 4.75, 6.51], "O4": [3.83, 10.41, 1.2], "O5": [8.92, -0.12, 9.25], "O6": [6.04, 8.79, 7.03], "O7": [9.26, 0.54, 0.74], "O8": [3.21, 8.21, 4.24], "O9": [7.37, 13.41, 3.68], "O10": [1.26, 9.61, 11.35], "O11": [6.5, 11.57, 6.21], "O12": [5.16, 11.05, 3.72], "O13": [8.3, 5.73, 9.24], "O14": [3.01, 2.7, 5.67], "O15": [9.29, 10.28, 6.3], "O16": [1.17, 6.9, 1.52], "O17": [6.45, 7.54, 3.89], "O18": [9.6, 9.3, 11.13], "O19": [0.4, 8.62, 5.49], "O20": [8.01, 2.88, 9.54], "O21": [9.29, 7.41, 6.0], "O22": [3.98, 9.68, 9.86], "O23": [5.86, 2.96, 6.08], "O24": [5.26, 3.22, 8.71], "O25": [3.63, 4.9, 2.21], "O26": [6.92, 2.19, 1.05], "O27": [11.32, 3.53, 6.54], "O28": [2.97, 9.13, 7.36], "O29": [8.6, 8.38, 8.49], "O30": [8.04, 9.95, 3.77], "O31": [5.69, 5.8, 7.68], "O32": [11.65, 6.33, 7.05], "O33": [6.07, 7.44, 9.97], "O34": [3.59, 5.32, 4.93], "O35": [9.76, 6.69, 3.42], "O36": [2.46, 3.6, 8.33], "O37": [0.7, 0.8, 0.2], "O38": [7.3, 8.3, 1.05], "O39": [4.67, 4.47, 11.12], "O40": [4.44, 2.32, 3.11], "O41": [-0.59, 4.27, 9.55], "O42": [10.25, 3.59, 0.99], "O43": [6.17, 0.18, 9.04], "O44": [7.22, 5.12, 11.94], "O45": [0.8, 5.19, 4.1], "O46": [1.7, 10.59, 3.31], "O47": [2.89, 6.92, 9.91], "O48": [2.9, 0.8, 9.14], "O49": [0.15, 7.43, 9.55], "O50": [6.61, 10.89, 0.46], "O51": [6.46, 4.93, 3.2], "O52": [9.55, 3.8, 3.85], "O53": [9.9, 0.8, 3.59], "O54": [0.5, 0.48, 5.97], "O55": [8.9, 1.73, 6.65], "O56": [0.16, 10.06, 8.44], "O57": [1.88, 4.11, 11.0], "O58": [9.65, 6.49, 0.62], "O59": [10.59, 9.57, 2.28], "O60": [4.03, 1.57, 0.29], "O61": [0.95, 2.18, 3.07], "O62": [2.92, 6.2, 7.37], "O63": [-0.2, 1.56, 8.88], "Y64": [9.75, 3.48, 7.99], "Y65": [6.03, 9.42, 4.78], "Y66": [4.6, 6.49, 3.45], "Y67": [7.4, 3.78, 4.8], "Y68": [0.33, 2.67, 10.79], "Y69": [7.76, 6.56, 2.3], "Y70": [6.23, 4.97, 9.73], "Y71": [1.9, -1.37, 5.56], "Y72": [1.86, 8.81, 9.34], "Y73": [5.47, 3.79, 1.54], "Y74": [1.27, 5.49, 8.82], "Y75": [7.63, 10.21, 7.83], "Y76": [5.14, 0.53, 1.92], "Y77": [10.67, 8.26, 7.6], "Y78": [8.28, 7.58, 10.51], "Y79": [7.5, 0.82, 10.76], "Y80": [4.35, 10.89, 8.0], "Y81": [6.79, 1.95, 7.79], "Y82": [10.51, 11.75, 7.42], "Y83": [4.1, 4.32, 6.89], "Y84": [-0.35, 5.28, 2.22], "Y85": [9.95, 8.81, 4.38], "Y86": [8.99, 4.65, -0.48], "Y87": [1.83, 1.78, 7.3], "Y88": [1.93, 6.74, 5.53], "Y89": [11.24, 8.05, 11.92], "Y90": [11.06, 2.31, 4.8], "Y91": [4.47, 7.55, 8.27], "Y92": [2.95, 5.94, 0.39], "Y93": [2.51, 8.91, 2.22], "Y94": [10.78, 11.05, 10.46], "Y95": [3.64, 2.83, 10.08], "Y96": [8.29, 11.86, 4.87], "Y97": [7.64, 6.74, 7.28], "Y98": [2.63, 3.6, 3.69], "Y99": [5.28, 8.99, 0.15], "Y100": [8.83, 2.24, 2.2], "Y101": [10.34, 5.51, 5.44], "Y102": [4.73, 1.3, 5.06], "Y103": [2.81, -0.21, 11.18], "Y104": [8.48, 10.14, 1.53], "Sn105": [11.67, 0.2, 2.39]}}, "gap_in_hse06_ev": 5.22, "gap_in_r2scan_ev": 4.22, "levels": [{"charges": "+1/0", "above_valence_edge_in_hse06_ev": 3.33, "below_conduction_edge_in_hse06_ev": 1.89, "above_valence_edge_in_r2scan_ev": 2.65}, {"charges": "0/−1", "above_valence_edge_in_hse06_ev": 2.37, "below_conduction_edge_in_hse06_ev": 2.85, "above_valence_edge_in_r2scan_ev": 1.7}, {"charges": "+1/−1", "above_valence_edge_in_hse06_ev": 2.85, "below_conduction_edge_in_hse06_ev": 2.37, "above_valence_edge_in_r2scan_ev": 2.18}], "vertical_levels": [{"from_charge": "+1", "to_charge": "0", "above_valence_edge_in_hse06_ev": 5.19, "below_conduction_edge_in_hse06_ev": 0.03}, {"from_charge": "0", "to_charge": "+1", "above_valence_edge_in_hse06_ev": 1.5, "below_conduction_edge_in_hse06_ev": 3.72}, {"from_charge": "0", "to_charge": "−1", "above_valence_edge_in_hse06_ev": 4.07, "below_conduction_edge_in_hse06_ev": 1.15}, {"from_charge": "−1", "to_charge": "0", "above_valence_edge_in_hse06_ev": 1.18, "below_conduction_edge_in_hse06_ev": 4.04}], "u_by_charge_in_hse06_ev": {"0": -0.96}, "gained_by_the_glass_itself_in_r2scan_ev": 0.02, "states_in_hse06": [{"charge": "+1", "unpaired_electrons": 0, "lowest_of_the_charges_tried_at_fermi_levels": "below 2.85 eV", "formation_energy_in_r2scan_ev": 3.62, "correction_included_in_hse06_ev": 0.07, "bonds_of_the_added_Sn": "O at 1.97, O at 2.03, O at 2.05, O at 2.11, O at 2.15 Å", "unpaired_electrons_tried_in_either_method": [0], "starts": {"HSE06": 1, "r²SCAN": 8}, "largest_force_ev_per_angstrom": 0.025, "relaxed_positions_of_atoms_that_moved_over_0.15_angstrom": {"O3": [8.43, 4.88, 6.37], "O8": [3.04, 8.06, 4.17], "O9": [7.45, 13.4, 3.53], "O10": [1.21, 9.62, 11.15], "O12": [5.05, 10.97, 3.83], "O20": [8.1, 2.84, 9.39], "O21": [9.2, 7.56, 5.94], "O26": [7.39, 2.79, 0.74], "O27": [11.4, 3.18, 6.9], "O32": [11.46, 6.18, 7.03], "O35": [9.76, 6.87, 3.37], "O37": [0.64, 0.72, 0.67], "O41": [-0.64, 4.15, 9.65], "O44": [7.25, 5.53, 11.75], "O45": [0.71, 5.07, 4.11], "O50": [6.59, 11.06, 0.59], "O59": [10.79, 9.92, 2.31], "O61": [1.01, 1.98, 3.24], "O63": [-0.01, 1.19, 9.32], "Y64": [9.61, 3.79, 7.99], "Y76": [4.97, 0.37, 2.02], "Y82": [10.52, 11.89, 7.55], "Y85": [9.99, 8.95, 4.41], "Y86": [8.85, 4.48, -0.39], "Y89": [11.28, 7.99, 11.72], "Y90": [11.07, 2.4, 4.96], "Y101": [10.17, 5.69, 5.29], "Sn105": [11.74, 0.21, 2.67]}}, {"charge": "0", "unpaired_electrons": 1, "carriers": "on or beside the defect", "formation_energy_in_r2scan_ev": 6.27, "bonds_of_the_added_Sn": "O at 2.00, O at 2.05, O at 2.14, O at 2.31 Å", "atoms_with_most_spin": [{"atom": "Sn105", "spin": 0.39}, {"atom": "O37", "spin": 0.21, "from_the_added_atom_angstrom": 2.3, "bonds": "Y at 2.23, Y at 2.23, Sn at 2.31, Y at 2.36 Å"}, {"atom": "O46", "spin": 0.12, "from_the_added_atom_angstrom": 2.0, "bonds": "Sn at 2.00, Y at 2.21, Y at 2.22 Å"}], "unpaired_electrons_tried_in_either_method": [1], "starts": {"HSE06": 2, "r²SCAN": 18}, "largest_force_ev_per_angstrom": 0.017, "relaxed_positions_of_atoms_that_moved_over_0.15_angstrom": {"O6": [5.86, 9.05, 7.08], "O8": [3.03, 8.21, 4.16], "O9": [7.49, 13.38, 3.57], "O13": [8.16, 5.64, 9.28], "O20": [8.15, 2.72, 9.43], "O26": [7.35, 2.69, 0.76], "O35": [9.64, 6.56, 3.5], "O44": [7.1, 5.37, 11.86], "O50": [6.54, 11.01, 0.57], "O53": [10.07, 0.71, 3.59], "O55": [9.04, 1.72, 6.58], "O59": [10.37, 9.14, 2.28], "Y70": [6.04, 5.2, 9.79], "Y76": [4.96, 0.44, 1.97], "Y86": [8.76, 4.45, -0.41], "Y89": [11.15, 7.93, 11.88], "Y93": [2.34, 8.91, 2.14], "Y94": [10.75, 10.97, 10.59], "Y97": [7.71, 6.59, 7.33], "Y100": [8.97, 2.18, 2.17], "Sn105": [11.87, 0.44, 2.48]}}, {"charge": "−1", "unpaired_electrons": 0, "carriers": "on or beside the defect", "lowest_of_the_charges_tried_at_fermi_levels": "above 2.85 eV", "formation_energy_in_r2scan_ev": 7.98, "correction_included_in_hse06_ev": 0.08, "bonds_of_the_added_Sn": "O at 2.02, O at 2.14, O at 2.16, Y at 3.29 Å", "other_minima": [{"uncorrected_energy_over_this_in_hse06_ev": 0.16, "unpaired_electrons": 0}], "unpaired_electrons_tried_in_either_method": [0, 2], "starts": {"HSE06": 2, "r²SCAN": 18}, "largest_force_ev_per_angstrom": 0.021, "relaxed_positions_of_atoms_that_moved_over_0.15_angstrom": {"O6": [5.93, 8.96, 7.08], "O7": [9.08, 0.42, 0.72], "O9": [7.5, 13.39, 3.57], "O10": [1.21, 9.47, 11.38], "O13": [8.16, 5.67, 9.25], "O18": [9.54, 9.16, 11.23], "O20": [8.1, 2.76, 9.43], "O25": [3.78, 4.99, 2.22], "O26": [7.31, 2.61, 0.79], "O27": [11.28, 3.58, 6.33], "O37": [0.69, 0.82, -0.45], "O44": [7.11, 5.31, 11.87], "O45": [0.87, 5.5, 4.2], "O46": [1.52, 10.44, 3.4], "O53": [10.03, 0.72, 3.68], "O59": [10.51, 9.43, 2.35], "O61": [0.88, 3.09, 2.93], "O63": [-0.14, 1.78, 8.56], "Y68": [0.29, 2.72, 10.65], "Y70": [6.07, 5.13, 9.76], "Y76": [4.93, 0.45, 1.92], "Y84": [-0.25, 5.02, 2.33], "Y86": [8.8, 4.47, -0.46], "Y89": [11.18, 7.85, 11.9], "Y90": [11.27, 2.31, 4.66], "Y94": [10.74, 10.91, 10.58], "Y98": [2.77, 3.8, 3.71], "Y100": [9.0, 2.15, 2.14], "Sn105": [11.46, -0.27, 2.4]}}]}